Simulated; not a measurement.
{"formula": "Na3Ag3CdBr8", "space_group": "R-3m", "property": "relaxed structure and formation energy", "method": {"name": "r²SCAN+rVV10", "program": "dft"}, "notes": ["A learned potential took the relaxation's first steps, and DFT finished it. No distortion of lower symmetry was looked for, except any that an order of spins or orbitals brings, so the crystal may be unstable against one.", "The hull is built from a list of measured and predicted phases of these elements, in the same method. Most of those were relaxed by a learned potential and then loosely by DFT, which in a few left the potential's cell as it was.", "In our tests the cohesive energies of 22 transition metals missed by 0.4 eV per atom on average, and a compound carries its elements' errors in proportion.", "A label such as Br1 counts that element's sites, in the structure's order.", "The formation energy is relative to bcc Na, fcc Ag, hcp Cd and solid Br₂.", "Our list of phases has no other structure of this formula, so none was compared.", "r²SCAN+rVV10 puts Cu's and Ag's filled d levels too high, so such a compound's gap is typically 1 to 2 eV too narrow, and can close."], "structure": {"cell": {"a": 8.191, "c": 20.149}, "sites": [["Na", "9d", 0.5, 0, 0.5], ["Ag", "9e", 0.5, 0, 0], ["Cd", "3a", 0, 0, 0], ["Br", "6c", 0, 0, 0.252], ["Br", "18h", 0.1622, 0.8378, 0.0789]], "relaxed_in": "r²SCAN+rVV10", "before_relaxation": {"source": "a calculated one from the Alexandria database", "space_group": "C2/m", "cell": {"a": 14.569, "b": 8.328, "c": 8.367, "beta": 124.92}, "sites": [["Na", "2a", 0, 0, 0], ["Na", "4f", 0.25, 0.25, 0.5], ["Ag", "2d", 0, 0.5, 0.5], ["Ag", "4e", 0.25, 0.25, 0], ["Cd", "2c", 0, 0, 0.5], ["Br", "4i", 0.2378, 0, 0.7452], ["Br", "4i", 0.2507, 0, 0.2421], ["Br", "8j", 0.0009, 0.2429, 0.7356]]}}, "values": {"formation_energy_eV_per_atom": -1.09, "energy_above_hull_meV_per_atom": 14, "cohesive_energy_eV_per_atom": 2.83, "band_gap_eV": 2.77, "gap_is_direct": true, "least_direct_gap_eV": 2.77, "density_g_per_cm3": 4.87, "volume_Å3_per_atom": 26.01, "magnetic_order": "none", "dimensions_of_bonding": 3, "is_polar": false, "nearest_neighbours_Å": {"Cd–Br": 2.8, "Ag–Br": 2.88, "Na–Br": 2.92}, "neighbours": {"Na": "6 Br (2 at 2.92 and 4 at 2.93 Å) [NaBr₆ octahedron, angles 86 to 94°]", "Ag": "6 Br at 2.88 Å [AgBr₆ octahedron, angles 86 to 94°]", "Cd": "6 Br at 2.80 Å [CdBr₆ octahedron]", "Br1": "3 Ag at 2.88 Å and 3 Na at 2.92 Å", "Br2": "1 Cd at 2.80 Å, 2 Ag at 2.88 Å and 2 Na at 2.93 Å"}, "lowest_mixture_of_other_formulas": [{"formula": "AgBr", "space_group": "Fm-3m", "share_of_atoms": 0.4, "formation_energy_eV_per_atom": -0.436, "structure_is_from": "the Materials Project"}, {"formula": "NaBr", "space_group": "Fm-3m", "share_of_atoms": 0.4, "formation_energy_eV_per_atom": -1.8, "structure_is_from": "the Materials Project"}, {"formula": "CdBr2", "space_group": "P6_3mc", "share_of_atoms": 0.2, "formation_energy_eV_per_atom": -1.048, "structure_is_from": "the Materials Project"}], "energy_above_that_mixture_meV_per_atom": 14}, "notes_on_the_results": {"notes": ["The crystal's relaxation began in space group C2/m with 15 atoms in the primitive cell, and ended within 0.03 Å of the higher symmetry of space group R-3m.", "Through its 6 Br, Na shares edges with 4 Na, 4 Ag and 2 Cd, and corners with 6 Ag. Through its 6 Br, Ag shares edges with 4 Na, 4 Ag and 2 Cd, and corners with 6 Na. Through its 6 Br, Cd shares edges with 6 Na and 6 Ag.", "No moments survive from a start with parallel spins.", "The band gap is direct, at Γ. The valence bands are as high at the zone-boundary point k = (0, 0, 1.5), to within 0.01 eV. Here k is in the reciprocal axes of the conventional cell."], "on_the_method": {"known_error": "On compounds with a large volume per atom in our tests, it missed measured formation enthalpies by 0.06 eV per atom and volumes by 1.7% on average. Its competing phases and elements may have used any of our builds. Put on one zero, their energies agreed within 0.13 meV per atom in nine of ten, but about one magnetic run in fifty ended in another state."}}, "run_times": {"relaxation_and_ground_state": ["The learned potential PET-MAD, first guess at the structure, which DFT may not use (15 atoms): 5 s on 4 vCPUs (AMD EPYC).", "r²SCAN+rVV10 single point, 2 runs (15 atoms): 19 s (3×3×3 k-mesh, spin-polarised) and 29 s (5×5×5 k-mesh) on 4 vCPUs (Intel Xeon).", "r²SCAN+rVV10 relaxation (15 atoms, 3×3×3 k-mesh, 6 steps): 10 s on 16 vCPUs (Intel Xeon).", "r²SCAN+rVV10 single point with band energies (15 atoms, 3×3×3 k-mesh, bands at 35 k-points): 7 s on 16 vCPUs (Intel Xeon).", "r²SCAN+rVV10 single point with band energies, 2 runs (15 atoms, 3×3×3 k-mesh): 11 s (bands at 11 k-points) and 14 s (bands at 13 k-points) on 4 vCPUs (Intel Xeon).", "Together these used 9.7 vCPU-minutes."]}}